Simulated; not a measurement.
{"formula": "Sc4NiRu2", "space_group": "R-3m", "property": "relaxed structure and formation energy", "method": {"name": "r²SCAN", "program": "dft", "known_error": "On alloys and other crystals with few anions or none in our tests, it missed measured formation enthalpies by 0.05 eV per atom and volumes by 1.5% on average. Its competing phases and elements may have used any of our builds. Put on one zero, their energies agreed within 0.13 meV per atom in nine of ten, but about one magnetic run in fifty ended in another state."}, "notes": ["A learned potential took the relaxation's first steps, and DFT finished it. No distortion of lower symmetry was looked for, except any that an order of spins or orbitals brings, so the crystal may be unstable against one.", "The hull is built from a list of measured and predicted phases of these elements, in the same method. Most of those were relaxed by a learned potential and then loosely by DFT, which in a few left the potential's cell as it was.", "In our tests the cohesive energies of 22 transition metals missed by 0.4 eV per atom on average, and a compound carries its elements' errors in proportion.", "The states at the Fermi level are averaged over about 0.1 eV.", "A label such as Sc1 counts that element's sites, in the structure's order.", "The formation energy is relative to hcp Sc (ferromagnetic in r²SCAN, unlike the real metal; the moments lower that metal by about 40 meV per Sc atom), ferromagnetic fcc Ni and hcp Ru.", "Our list of phases has no other structure of this formula, so none was compared."], "values": {"formation_energy_eV_per_atom": -0.444, "energy_above_hull_meV_per_atom": 107, "cohesive_energy_eV_per_atom": 5.21, "band_gap_eV": 0.0, "states_at_fermi_level_per_eV_per_atom": 0.42, "unenhanced_sommerfeld_coefficient_mJ_per_K2_per_mol_of_atoms": 0.99, "density_g_per_cm3": 5.78, "volume_Å3_per_atom": 18.09, "magnetic_order": "none", "dimensions_of_bonding": 3, "is_polar": false, "nearest_neighbours_Å": {"Sc–Ru": 2.7, "Sc–Ni": 2.76}, "neighbours": {"Sc1": "1 Ni at 2.77 Å, 4 Ru at 2.78 Å and 6 Sc (3 at 3.12 and 3 at 3.15 Å)", "Sc2": "4 Ru (3 at 2.70 and 1 at 2.71 Å), 3 Ni at 2.76 Å and 6 Sc (3 at 3.15 and 3 at 3.22 Å)", "Ni": "8 Sc (6 at 2.76 and 2 at 2.77 Å) and 6 Ru at 3.12 Å", "Ru": "8 Sc (3 at 2.70, 1 at 2.71 and 4 at 2.78 Å) and 3 Ni at 3.12 Å"}, "lowest_mixture_of_other_formulas": [{"formula": "Sc2NiRu", "space_group": "P4/mmm", "share_of_atoms": 0.571, "formation_energy_eV_per_atom": -0.584, "structure_is_from": "OQMD"}, {"formula": "Sc2Ru", "space_group": "I4/mmm", "share_of_atoms": 0.429, "formation_energy_eV_per_atom": -0.506, "structure_is_from": "OQMD"}], "energy_above_that_mixture_meV_per_atom": 107}, "structure": {"cell": {"a": 4.477, "c": 21.89}, "sites": [["Sc", "6c", 0, 0, 0.1267], ["Sc", "6c", 0, 0, 0.3774], ["Ni", "3a", 0, 0, 0], ["Ru", "6c", 0, 0, 0.2535]], "relaxed_in": "r²SCAN", "before_relaxation": {"source": "a calculated one from the Alexandria database", "space_group": "R-3m", "cell": {"a": 4.513, "c": 21.964}, "sites": [["Sc", "6c", 0, 0, 0.1269], ["Sc", "6c", 0, 0, 0.3775], ["Ni", "3a", 0, 0, 0], ["Ru", "6c", 0, 0, 0.2531]]}}, "notes_on_the_results": {"notes": ["No lower state came from starting with parallel spins."]}, "run_times": {"relaxation_and_ground_state": ["The learned potential PET-OMat, first guess at the structure, which DFT may not use (7 atoms): 11 s on 4 vCPUs (AMD EPYC).", "r²SCAN single point, 5 runs (7 atoms): from 6 s (256 k-points, light settings) to 37 s (864 k-points) on 4 vCPUs (Intel Xeon), summing to 1.8 min.", "r²SCAN relaxation (7 atoms, 338 k-points, 6 steps): 24 s on 4 vCPUs (Intel Xeon).", "r²SCAN single point with band energies (7 atoms, 392 k-points, bands at 180 k-points): 27 s on 4 vCPUs (Intel Xeon).", "Together these used 11 vCPU-minutes."]}}